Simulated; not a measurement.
{"formula": "BaCeP2", "space_group": "R-3m", "property": "relaxed structure and formation energy", "method": {"name": "r²SCAN+rVV10", "program": "dft", "known_error": "On compounds with a large volume per atom in our tests, it missed measured formation enthalpies by 0.06 eV per atom and volumes by 1.7% on average. Its competing phases and elements may have used any of our builds. Put on one zero, their energies agreed within 0.13 meV per atom in nine of ten, but about one magnetic run in fifty ended in another state."}, "notes": ["A learned potential took the relaxation's first steps, and DFT finished it. No distortion of lower symmetry was looked for, except any that an order of spins or orbitals brings, so the crystal may be unstable against one.", "The hull is built from a list of measured and predicted phases of these elements, in the same method. Most of those were relaxed by a learned potential and then loosely by DFT, which in a few left the potential's cell as it was.", "The formation energy is relative to bcc Ba, fcc Ce and black P (measured enthalpies usually start from red P or else from white P, which lies higher).", "Our list of phases has no other structure of this formula, so none was compared.", "r²SCAN leaves the 4f electron of trivalent Ce at the Fermi level, which can make an insulator a metal. A partly filled 4f shell has several states in r²SCAN, and a calculation can end in one that is up to 0.1 eV per atom above the lowest."], "caution": "Some of these results are doubtful; see the notes after them.", "structure": {"cell": {"a": 4.275, "c": 21.767}, "sites": [["Ba", "3a", 0, 0, 0], ["Ce", "3b", 0, 0, 0.5], ["P", "6c", 0, 0, 0.2347]], "relaxed_in": "r²SCAN+rVV10", "before_relaxation": {"source": "a calculated one from the Alexandria database", "space_group": "R-3m", "cell": {"a": 4.302, "c": 21.803}, "sites": [["Ba", "3a", 0, 0, 0], ["Ce", "3b", 0, 0, 0.5], ["P", "6c", 0, 0, 0.2341]]}}, "values": {"formation_energy_eV_per_atom": -1.454, "energy_above_hull_meV_per_atom": 36, "cohesive_energy_eV_per_atom": 4.87, "band_gap_eV": 0.84, "gap_is_direct": false, "least_direct_gap_eV": 0.88, "density_g_per_cm3": 4.91, "volume_Å3_per_atom": 28.72, "magnetic_order": "none", "dimensions_of_bonding": 3, "is_polar": false, "nearest_neighbours_Å": {"Ce–P": 2.88, "Ba–P": 3.27}, "neighbours": {"Ba": "6 P at 3.27 Å [BaP₆ octahedron, angles 82 to 98°]", "Ce": "6 P at 2.88 Å [CeP₆ octahedron, angles 84 to 96°]", "P": "3 Ce at 2.88 Å and 3 Ba at 3.27 Å"}, "lowest_mixture_of_other_formulas": [{"formula": "CeP", "space_group": "Fm-3m", "share_of_atoms": 0.5, "formation_energy_eV_per_atom": -1.735, "structure_is_from": "the Materials Project"}, {"formula": "Ba5P4", "space_group": "Cmce", "share_of_atoms": 0.281, "formation_energy_eV_per_atom": -1.291, "structure_is_from": "the Materials Project"}, {"formula": "Ba3P4", "space_group": "Fdd2", "share_of_atoms": 0.219, "formation_energy_eV_per_atom": -1.186, "structure_is_from": "the Materials Project"}], "energy_above_that_mixture_meV_per_atom": 36}, "notes_on_the_results": {"notes": ["Through its 6 P, Ba shares edges with 6 Ba and 6 Ce, and corners with 6 Ce. Through its 6 P, Ce shares edges with 6 Ba and 6 Ce, and corners with 6 Ba.", "The relaxed crystal is itself among the listed phases, one from Alexandria.", "No moments survive from a start with parallel spins.", "The band gap is indirect, from Γ to the zone-boundary point k = (0, 0, 1.5). The least direct gap lies at Γ. Here k is in the reciprocal axes of the conventional cell.", "At its size, the gap in r²SCAN+rVV10 is typically 20 to 40% too narrow, by our tests, and can be under half the real one.", "Its Ce comes out tetravalent, with no moment, which is doubtful in a compound without N, O, F or Cl: in our tests Ce was trivalent in all 30 such compounds that had a gap and a measured structure, though most of their formulas ask for that. So the real crystal, if it exists, may have moments on Ce, and then a narrower gap or none, whatever the method's usual error."]}, "run_times": {"relaxation_and_ground_state": ["The learned potential PET-MAD, first guess at the structure, which DFT may not use (4 atoms): 10 s on 4 vCPUs (AMD EPYC).", "r²SCAN+rVV10 single point, 2 runs (4 atoms): 9 s (392 k-points) and 15 s (108 k-points, spin-polarised) on 4 vCPUs (Intel Xeon).", "r²SCAN+rVV10 relaxation (4 atoms, 196 k-points, 4 steps): 12 s on 4 vCPUs (Intel Xeon).", "r²SCAN+rVV10 single point with band energies, 3 runs (4 atoms, 242 k-points): from 8 s (bands at 19 k-points) to 15 s (bands at 60 k-points) on 4 vCPUs (Intel Xeon), summing to 37 s.", "Together these used 5.5 vCPU-minutes."]}}